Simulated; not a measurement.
{"formula": "Cs3RbAu", "space_group": "Cmcm", "property": "Bader charges", "method": {"name": "r²SCAN+rVV10, with Bader's analysis of the density", "program": "our DFT code", "known_error": "In our tests on over 100 crystals, our DFT code's and VASP's mean charges of an element differed by 0.01 e in the median, and by about 0.3 e at most, in perchlorates, where our DFT code's match a calculation with all the electrons."}, "notes": ["Sites are numbered by element in the order of the structure's list, and are given only where an element's atoms differ by 0.05 e or more.", "A Bader charge is not an oxidation state: in a salt it's usually smaller, and in an alloy it also counts how the atoms share the space.", "Our own script averages the atoms' charges, and gives any maximum of the density on a bond between two like atoms of a non-metal or metalloid to those atoms.", "Electrons between the atoms, as in an electride, count as an atom's unless the density has a maximum there.", "The values leave out spin–orbit coupling."], "structure": {"cell": {"a": 10.422, "b": 14.512, "c": 10.401}, "sites": [["Cs", "4c", 0, 0.2418, 0.25], ["Cs", "8e", 0.2322, 0, 0], ["Rb", "4c", 0, 0.7568, 0.25], ["Au", "4c", 0, 0.9954, 0.25]], "relaxed_in": "r²SCAN+rVV10", "starting_structure": "a calculated one from the Open Quantum Materials Database"}, "values": {"mean_charges_e": {"Cs": 0.45, "Rb": -0.28, "Au": -1.08}, "charges_of_unlike_sites_e": {"Cs1": 0.33, "Cs2": 0.52}, "mean_basin_volumes_Å3": {"Cs": 72.1, "Rb": 118.1, "Au": 59.0}}, "ground_state": {"method": "r²SCAN+rVV10", "program": "our DFT code", "energy_above_hull_meV_per_atom": 28, "magnetic_order": "none"}, "run_times": {"this_property": ["Our DFT code, r²SCAN+rVV10 single point with Bader charges (10 atoms, 128 k-points): 13 s on 16 vCPUs (AMD EPYC)."]}}